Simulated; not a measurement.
{"material": "ScB₂ on 6H-SiC(000-1)", "family": "contacts to silicon carbide", "design": {"semiconductor": "6H-SiC", "face": "(000-1)", "contact": "ScB2"}, "name": "ScB₂ on 6H-SiC(000-1)", "semiconductor": "6H-SiC", "semiconductor_face": "(000-1)", "contact": "ScB2", "contact_structure": "relaxed from COD 1510831", "contact_space_group": "P6/mmm", "spin": "none, so any magnetic order is left out", "terminating_element": null, "segregated_element": null, "method": "Periodic cells of alternating semiconductor and contact, each with two interfaces and its own orientation of the contact, which takes the strain. The learned potential PET-MAD chose each cell's endings and arrangement. Our DFT code then relaxed all but the semiconductor's middle in r²SCAN (PAW, 480 eV). A barrier joins r²SCAN's Fermi level to the bulk's HSE06 band edges through the electrostatic potential in that middle, with spin–orbit coupling in the valence edge. It is the named face's, and the interface energy is the mean of that face's and the opposite one's. The interface energy is against the bulk semiconductor and the strained contact, whose strain energy is the learned potential's, at the chemical potentials given, which are in the middle of any range that is left free, and against the pure element for any added atoms. That with no reservoir has each cell at the potentials that favour it least, of those that the two crystals allow. A relaxation has settled once its forces are under 0.12 eV/Å and the next step promises under 0.03 eV, or once they are under 0.35 eV/Å and two steps have gained under 0.03 eV.", "check_against_measurements": {"summary": "This method failed its comparison with measurements on such contacts. Against 8 published barriers of cleanly laid or reacted contacts on bare 6H-SiC, it was 0.39 eV off (root mean square), and 0.18 eV too high on average. Seven more, on oxygen-covered 3C-SiC, were 0.71 eV too low. Over all 15, the difference between two contacts was 0.51 eV off, which is worse than the 0.41 eV of predicting none, and had the right sign in only 12 of 23 pairs that differ by 0.2 eV or more. Most compounds, and interface energies, are unchecked. The calculated gaps are 0.11 to 0.14 eV under the measured ones in Hara's thesis (Kyoto University). So these values are this method's, and aren't known to be a real contact's.", "properties": {}}, "notes": ["with one cell, the barrier is that of the arrangement found, and another search could give a different one", "on this polar face the barrier is rough, as the potential's slope in the semiconductor's middle is followed in a straight line to the face", "every interface is clean and at 0 K; the search lets the outer 3 to 4 Å of each crystal mix, which for a reactive metal can take up most or all of the contact, as that may be only 11 Å thick", "the search is short and can miss the lowest arrangement, and the barriers have no image lowering or band bending", "the k-mesh is shifted to leave out the zone's centre, so states at a band's very edge aren't sampled; a negative barrier means that the Fermi level lies in the band, and its size is rough", "VASP supplied the band edges' small steps from the k-mesh to the true extrema, and the spin–orbit shift", "the search could add or remove outer atoms, so the element that meets the contact needn't be the one that usually ends this face"], "electron_barrier_eV": 0.77, "hole_barrier_eV": 2.14, "hse06_band_gap_eV": 2.91, "interface_energy_J_per_m2": 0.77, "interface_energy_with_no_reservoir_J_per_m2": 2.11, "values_are": "means over the cells", "cells_without_a_result": 0, "barrier_standard_error_eV": 0.27, "barrier_standard_error_is": "from the 0.27 eV by which such a contact's cells usually scatter", "chemical_potentials_against_the_elements_eV": {"Si": -0.36, "C": -0.36, "Sc": -1.37, "B": -0.69}, "cells": [{"contact_face": "(0001)", "contact_strains_percent": [-2.1, -2.1], "area_angstrom2": 24.6, "formula": "C27B24Sc15Si27", "electron_barrier_eV": 0.77, "hole_barrier_eV": 2.14, "interface_energy_J_per_m2": 0.77, "rough_electron_barrier_at_the_opposite_face_eV": 0.94, "k_mesh": [6, 6, 1], "largest_force_eV_per_angstrom": 0.097, "relaxation_settled": true, "thickest_mixed_layer_angstrom": 0.0, "contact_atoms": 39, "contact_atoms_over_3.6_angstrom_from_the_semiconductors": 30, "structure_from_the_learned_potential": {"lattice_angstrom": [[4.615, 2.664, 0.0], [-4.615, 2.664, 0.0], [1.545, 0.889, 38.849]], "species": ["B", "B", "B", "B", "B", "B", "Sc", "Sc", "Sc", "Si", "Si", "Si", "C", "C", "C", "Si", "Si", "Si", "C", "C", "C", "Si", "Si", "Si", "C", "C", "C", "Si", "Si", "Si", "C", "C", "C", "Si", "Si", "Si", "C", "C", "C", "Si", "Si", "Si", "C", "C", "C", "Si", "Si", "Si", "C", "C", "C", "Si", "Si", "Si", "C", "C", "C", "Si", "Si", "Si", "C", "C", "C", "Sc", "Sc", "Sc", "B", "B", "B", "B", "B", "B", "Sc", "Sc", "Sc", "B", "B", "B", "B", "B", "B", "Sc", "Sc", "Sc", "B", "B", "B", "B", "B", "B", "Sc", "Sc", "Sc"], "cartesian_positions_angstrom": [[-1.542, 4.44, -14.332], [-3.08, 1.776, -14.332], [-0.004, 1.776, -14.332], [-4.619, 2.664, -14.32], [1.534, 2.664, -14.32], [-1.543, 2.664, -14.32], [-1.543, 0.892, -12.535], [-0.005, 3.557, -12.535], [1.533, 0.892, -12.535], [0.001, 1.778, -10.366], [1.539, 4.442, -10.366], [-1.538, 4.442, -10.366], [3.078, 3.555, -9.76], [0.001, 3.555, -9.761], [1.539, 0.89, -9.761], [3.075, 3.557, -7.863], [-0.001, 3.557, -7.863], [-3.079, 3.556, -7.864], [1.537, 2.668, -7.255], [-1.54, 2.669, -7.255], [-0.002, 5.333, -7.254], [-1.537, 2.665, -5.348], [0.001, 0.002, -5.348], [1.538, 2.666, -5.348], [1.54, 0.889, -4.724], [-1.539, 0.888, -4.724], [0.0, 3.554, -4.724], [1.538, 0.888, -2.831], [-1.538, 0.888, -2.831], [0.0, 3.553, -2.831], [0.0, 1.776, -2.204], [1.538, 4.441, -2.204], [-1.538, 4.441, -2.204], [0.0, 1.776, -0.317], [1.538, 4.441, -0.317], [-1.538, 4.441, -0.317], [-1.538, 2.664, 0.307], [0.0, 0.0, 0.307], [1.538, 2.664, 0.307], [-1.538, 2.664, 2.2], [0.0, 0.0, 2.2], [1.538, 2.664, 2.2], [0.0, 1.776, 2.831], [1.538, 4.441, 2.831], [-1.538, 4.441, 2.831], [0.0, 1.774, 4.713], [1.539, 4.438, 4.713], [-1.539, 4.438, 4.713], [1.538, 0.886, 5.349], [-1.538, 0.886, 5.349], [0.0, 3.551, 5.349], [-0.001, 3.548, 7.224], [-1.539, 0.884, 7.224], [1.538, 0.884, 7.224], [-0.001, -0.005, 7.857], [-1.539, 2.659, 7.858], [1.537, 2.66, 7.858], [0.001, -0.002, 9.731], [-1.537, 2.662, 9.731], [1.54, 2.662, 9.731], [-1.537, 0.886, 10.412], [1.539, 0.886, 10.412], [0.001, 3.55, 10.412], [0.001, 1.774, 12.086], [3.077, 1.774, 12.086], [-3.076, 1.774, 12.086], [-1.537, 2.659, 13.806], [1.54, 2.659, 13.806], [-4.613, 2.659, 13.806], [0.001, 3.548, 13.847], [-1.538, 0.884, 13.847], [1.539, 0.884, 13.847], [-3.076, 1.775, 15.619], [3.077, 1.775, 15.619], [0.001, 1.775, 15.619], [1.541, 2.661, 17.395], [-1.536, 2.661, 17.395], [0.002, -0.003, 17.395], [0.001, 3.55, 17.398], [1.54, 0.886, 17.398], [-1.537, 0.886, 17.398], [-3.075, 1.777, 19.183], [3.078, 1.777, 19.183], [0.001, 1.777, 19.183], [1.541, 2.663, 20.963], [-1.536, 2.663, 20.963], [0.003, -0.001, 20.963], [0.002, 3.552, 20.965], [1.54, 0.888, 20.965], [-1.536, 0.888, 20.965], [-3.075, 1.78, 22.747], [3.079, 1.78, 22.747], [0.002, 1.78, 22.747]]}, "structure_relaxed_in_r2scan": {"lattice_angstrom": [[4.615, 2.664, 0.0], [-4.615, 2.664, 0.0], [1.541, 0.887, 38.825]], "species": ["B", "B", "B", "B", "B", "B", "Sc", "Sc", "Sc", "Si", "Si", "Si", "C", "C", "C", "Si", "Si", "Si", "C", "C", "C", "Si", "Si", "Si", "C", "C", "C", "Si", "Si", "Si", "C", "C", "C", "Si", "Si", "Si", "C", "C", "C", "Si", "Si", "Si", "C", "C", "C", "Si", "Si", "Si", "C", "C", "C", "Si", "Si", "Si", "C", "C", "C", "Si", "Si", "Si", "C", "C", "C", "Sc", "Sc", "Sc", "B", "B", "B", "B", "B", "B", "Sc", "Sc", "Sc", "B", "B", "B", "B", "B", "B", "Sc", "Sc", "Sc", "B", "B", "B", "B", "B", "B", "Sc", "Sc", "Sc"], "cartesian_positions_angstrom": [[-1.54, 4.441, -14.351], [-3.078, 1.776, -14.351], [-0.001, 1.776, -14.351], [-4.616, 2.664, -14.337], [1.537, 2.664, -14.337], [-1.54, 2.664, -14.337], [-1.54, 0.888, -12.6], [-0.001, 3.553, -12.6], [1.537, 0.888, -12.6], [-0.001, 1.778, -10.384], [1.538, 4.442, -10.384], [-1.539, 4.442, -10.384], [3.076, 3.554, -9.751], [-0.001, 3.554, -9.751], [1.538, 0.889, -9.751], [3.075, 3.554, -7.865], [-0.002, 3.554, -7.865], [-3.078, 3.554, -7.865], [1.537, 2.666, -7.244], [-1.54, 2.666, -7.245], [-0.001, 5.33, -7.245], [-1.538, 2.664, -5.349], [-0.0, -0.0, -5.35], [1.538, 2.664, -5.349], [1.538, 0.888, -4.719], [-1.538, 0.888, -4.719], [-0.0, 3.553, -4.719], [1.538, 0.888, -2.831], [-1.538, 0.888, -2.831], [0.0, 3.553, -2.831], [0.0, 1.776, -2.204], [1.538, 4.441, -2.204], [-1.538, 4.441, -2.204], [0.0, 1.776, -0.317], [1.538, 4.441, -0.317], [-1.538, 4.441, -0.317], [-1.538, 2.664, 0.307], [0.0, 0.0, 0.307], [1.538, 2.664, 0.307], [-1.538, 2.664, 2.2], [0.0, 0.0, 2.2], [1.538, 2.664, 2.2], [0.0, 1.776, 2.831], [1.538, 4.441, 2.831], [-1.538, 4.441, 2.831], [0.0, 1.777, 4.719], [1.539, 4.441, 4.719], [-1.538, 4.441, 4.719], [1.539, 0.889, 5.35], [-1.538, 0.889, 5.35], [0.0, 3.553, 5.35], [0.0, 3.553, 7.237], [-1.538, 0.889, 7.237], [1.538, 0.888, 7.237], [0.0, 0.0, 7.863], [-1.538, 2.665, 7.863], [1.539, 2.665, 7.863], [0.001, 0.001, 9.752], [-1.538, 2.665, 9.752], [1.539, 2.665, 9.752], [-1.538, 0.89, 10.413], [1.539, 0.89, 10.413], [0.001, 3.554, 10.413], [0.001, 1.773, 12.093], [3.078, 1.773, 12.093], [-3.076, 1.773, 12.093], [-1.537, 2.663, 13.808], [1.539, 2.663, 13.808], [-4.614, 2.663, 13.808], [0.001, 3.551, 13.84], [-1.537, 0.887, 13.84], [1.539, 0.887, 13.84], [-3.076, 1.775, 15.608], [3.078, 1.775, 15.608], [0.001, 1.775, 15.608], [1.54, 2.664, 17.378], [-1.537, 2.664, 17.378], [0.001, -0.0, 17.378], [0.001, 3.55, 17.378], [1.54, 0.886, 17.378], [-1.537, 0.886, 17.378], [-3.075, 1.775, 19.155], [3.078, 1.775, 19.155], [0.001, 1.775, 19.155], [1.54, 2.664, 20.926], [-1.537, 2.664, 20.926], [0.001, -0.001, 20.926], [0.001, 3.551, 20.926], [1.54, 0.886, 20.926], [-1.537, 0.886, 20.926], [-3.075, 1.775, 22.701], [3.078, 1.775, 22.701], [0.001, 1.775, 22.701]]}}], "notes_on_the_results": {"notes": ["the search could add or remove atoms at the chemical potentials given, as if from a reservoir, and the interface energy includes what that gained; had the two crystals been their only source, with pure elements left over, the same cells would give 2.11 J/m², or less if those elements reacted in turn"]}, "run_times": ["structure search with the learned potential PET-MAD, 3 runs (93 to 225 atoms): 740 to 1,656 s each on 16 vCPUs (AMD EPYC, Intel Xeon).", "r²SCAN relaxation in our DFT code (93 atoms): 99 s on 16 vCPUs (AMD EPYC).", "r²SCAN single point in our DFT code (93 atoms): 107 s on 16 vCPUs (AMD EPYC)."]}